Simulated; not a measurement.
{"formula": "BiNbO4", "space_group": "Pnna", "property": "core-level shift in X-ray photoemission", "of": {"line": "Nb 3d", "reference": "niobium, in space group 229"}, "method": {"name": "r²SCAN without spin–orbit coupling, with a core electron taken out of one atom in a supercell of 96 atoms, and the valence electrons relaxed (ΔSCF). Our own script subtracts the reference crystal's result", "program": "VASP 6.6.1, with our DFT code and pydefect 0.10.1 for a charged supercell's images", "known_error": "In our tests on 16 lines of oxides with a gap, 11 shifts were 0.4 to 1.5 eV above the measured ones, by 1.1 on average, and the others, which were Ti's and those of the narrow-gap Bi₂O₂Se, were up to 0.8 below them."}, "notes": ["The hole leaves the supercell charged. The screening part includes a correction of +0.34 eV for its periodic images, with the electrons' permittivity of 5.4 to 5.8 that our DFT code gives in r²SCAN.", "Counted from the valence band's top, as the known error's measurements of such crystals are too, a shift tells as much of that top as of the atom's charge. Counted from the Fermi level, as most spectra are, the line would lie higher by up to that top's real distance from the conduction band. The top is r²SCAN's, whose error differs between kinds of state, so a small shift between two crystals with unlike tops may be the functional's.", "A positive shift is a higher binding energy than the reference's. The initial-state part is from the level's depth in the ground state, and the screening part is positive where the hole is screened less well than in the reference. Satellites, vibrations and surfaces are left out.", "The level's depth is from the crystal's own cell, and the screening part from two runs of the supercell with the same settings, with the hole and without. There the hole's atom is a species of its own, and the others may have softer PAW files.", "The reference was calculated at its measured structure.", "The remaining notes are on the crystal's structure and ground state.", "With spin–orbit coupling a gap in r²SCAN is usually too narrow, so it needn't be nearer the real one than the gap without."], "values": {"binding_energy_from_the_valence_band_top_eV": 204.58, "binding_energy_shift_eV": 2.28, "initial_state_part_eV": 0.61, "screening_part_eV": 1.67, "counted_from": "the valence band's top", "reference_counted_from": "the Fermi level"}, "structure": {"cell": {"a": 5.71, "b": 11.728, "c": 5.016}, "sites": [["Bi", "4c", 0.25, 0, 0.2183], ["Nb", "4d", 0.6511, 0.25, 0.25], ["O", "8e", 0.0826, 0.0985, 0.914], ["O", "8e", 0.1429, 0.6943, 0.0041]], "relaxed_in": "r²SCAN", "starting_structure": "a measured one from the Crystallography Open Database"}, "ground_state": {"method": "r²SCAN", "program": "our DFT code", "energy_above_hull_meV_per_atom": 0, "magnetic_order": "none"}, "notes_on_the_results": {"notes": ["The remaining notes are on the crystal's structure and ground state.", "Without spin–orbit coupling, a wide gap in r²SCAN of an oxide of Bi is typically within about 10% of the measured edge of absorption."]}, "run_times": {"this_property": ["Our DFT code, r²SCAN DFPT permittivity and Born charges with their ground state (24 atoms, 24 k-points, 24-point k-mesh for the density and further k-points of its own for the field's response): 25 s on 16 vCPUs (AMD EPYC).", "pydefect, image-charge correction: 2 s on 4 vCPUs (AMD EPYC).", "Its runs, timed or not, include those on its reference."]}}